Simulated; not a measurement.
{"formula": "Zr2Cr3Mn", "space_group": "C2/m", "property": "electron–phonon coupling and superconductivity", "method": {"name": "An attempt at harmonic phonons and their coupling to the electrons by linear response in r²SCAN, without spin–orbit coupling, and then at the isotropic Eliashberg equations, with an assumed μ* of 0.13, the conventional value (arXiv:cond-mat/9604124), which we take at the phonons' root mean square energy", "program": "dft", "known_error": "In our tests on 39 superconductors it gave 0.3 to 5.5 times the measured transition temperature, and typically 1.3 times, on 20 its λ was typically 1.5 times the value inferred from experiment, and a few metals that hardly superconduct, or don't, got transitions of up to 12 K."}, "notes": ["The remaining notes are on the crystal's structure and ground state.", "r²SCAN puts the magnetic metals Cr, Fe and Co too low in energy beside many of their compounds, so one that has been made can seem unstable, most of all where that element is among its competing phases.", "r²SCAN can give a metal moments that are too large, or that the real one lacks, and can choose the wrong order.", "r²SCAN's large moments on Cr made several metals' volumes over 5% too large in our tests."], "caution": "Some of these results are doubtful; see the notes after them.", "values": {"electron_phonon_coupling_lambda": null, "superconducting_temperature_K": null}, "structure": {"cell": {"a": 8.769, "b": 5.373, "c": 5.32, "beta": 127.34}, "sites": [["Zr", "4i", 0.3749, 0, 0.6242], ["Cr", "2a", 0, 0, 0], ["Cr", "4e", 0.25, 0.25, 0], ["Mn", "2c", 0, 0, 0.5]], "relaxed_in": "r²SCAN", "starting_structure": "a calculated one from the Alexandria database"}, "ground_state": {"method": "r²SCAN", "program": "dft", "energy_above_hull_meV_per_atom": 76, "magnetic_order": "ferrimagnetic"}, "notes_on_the_results": {"notes": ["No value is given. The ground state has moments, which a run in PBEsol didn't keep, and this calculation is of the crystal without them.", "The run's numbers follow all the same. They may be far off.", "The DFT code relaxed the crystal again in r²SCAN, where its volume is 11.3% smaller, its cell's proportions change by 9% and its space group becomes R-3m. Linear response gave its harmonic phonons and their coupling to the electrons, on a mesh that stands for a supercell 12 Å wide. The electrons' smearing of 0.4 eV, with which the phonons were calculated, can hide a weak charge-density wave. For the sums over the Fermi surface, the phonons and their coupling were interpolated onto a much denser mesh.", "Coupling: λ = 0.32, with 0.56 states per eV per atom at r²SCAN's Fermi level. The density of states is averaged over much less than 0.1 eV, and a mean over that range differs from it. The phonons that couple have a logarithmic mean of 21.6 meV and a root mean square of 24.7 meV, so λ⟨ω²⟩ = 193 meV². That product goes inversely as the mass of the atoms that move, so it weighs light atoms most, and compares the strength of scattering only between crystals of like masses. The highest phonon is 42.1 meV.", "Phonons under 23.4 meV give half of λ. By wavevector, the 45% of the zone that couples most strongly gives half. The three lowest of the 18 branches give 30%. By the atoms that move, Zr gives 0.10, Cr gives 0.16 and Mn gives 0.06.", "Transition: the isotropic Eliashberg equations give none down to 0.1 K with an assumed repulsion of μ* = 0.13, and 0.18 K with 0.10.", "The coupling makes the electrons 1 + λ = 1.32 times as heavy, and with that their heat capacity over the temperature is γ = 10.50 mJ/(mol K²) per formula unit. The bands alone give a plasma energy of E = 4.2 eV and a Fermi speed of v = 0.42 × 10⁶ m/s, in the mean over directions. With no isotropic transition, no gap, penetration depth or coherence length is given.", "With an eighth of the points on the mesh for the Fermi surface, λ comes out within 1%. The full mesh's density of states is within 3% of the converged one. The phonons' own mesh wasn't refined. At q = (0, 0, 1.5) and q = (0.5, 0, 0.5) in the reciprocal axes of the cell that it relaxes to, in another space group, where a distortion would double the primitive cell, the phonons are merely interpolated, so an instability there could be missed.", "The remaining notes are on the crystal's structure and ground state.", "The crystal's relaxation began in space group R-3m with 6 atoms in the primitive cell, and didn't keep that symmetry."]}, "run_times": {"this_property": ["r²SCAN single point (6 atoms, 105 k-points): 8 s on 4 vCPUs (Intel Xeon).", "r²SCAN relaxation, 3 runs (6 atoms): from 5 s (432 k-points, 4 steps) to 15 s (10×10×10 k-mesh, 4 steps) on 16 vCPUs, summing to 32 s.", "r²SCAN DFPT electron–phonon coupling with its ground state, Boltzmann resistivity and Eliashberg equations (6 atoms, 432 k-points, 16-point q-mesh, 8,192-point fine k- and q-mesh): 2.0 h on 60 vCPUs (Intel Xeon).", "Together these used 118 vCPU-hours."]}}